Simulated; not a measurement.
{"material": "amorphous C₃₁N₂₈Si₂₄H₁₇ at 2.571 g/cm³", "nominal_atomic_percent": {"C": 31.0, "H": 17.0, "N": 28.0, "Si": 24.0}, "how_its_cells_were_made": "Learned potentials (NEPs) cooled 6 melts of about 113 atoms (starting temperature 4000 K) at 8.8 K/ps, at the stated density. Of several coolings of each, the amorphous one of lowest energy was annealed by the learned potential PET-MAD. The amorphous ones were 6 from NEP89. VASP, in r²SCAN+rVV10 without spin, then relaxed each glass's atoms at 0 K. Springs hindered gas molecules from forming while it was hot. The density is an input. So fast a quench leaves far more dangling bonds than a real film has, and the composition may really crystallise or unmix.", "cell": "Number 6 of 6. One cell's values scatter about the glass's.", "atoms_in_the_cell": {"C": 35, "H": 19, "N": 31, "Si": 27}, "structure": {"method": "A learned potential's quench, last relaxed in r²SCAN+rVV10 by our DFT code.", "cubic_cell_side_angstrom": 10.177, "positions_angstrom": {"C": [[0.2, 6.13, 7.06], [7.05, 1.31, 0.99], [3.46, 8.41, 8.32], [4.48, 5.65, 5.43], [9.02, 6.38, 6.37], [0.48, 6.36, 2.72], [1.0, 10.13, 4.79], [9.61, 0.41, 2.01], [3.06, 5.51, 5.07], [3.17, 1.5, 8.65], [4.12, 1.25, 9.74], [1.45, 5.53, 3.32], [5.32, 4.89, 6.08], [3.09, 0.73, 7.38], [8.16, 0.9, 0.01], [3.12, 7.28, 3.11], [5.79, 0.41, 1.08], [1.79, 9.43, 5.88], [1.94, 0.05, 7.16], [1.5, 0.07, 3.54], [8.02, 0.83, 8.84], [2.27, 7.81, 2.07], [6.87, 8.02, 0.92], [4.47, 7.65, 3.27], [2.58, 6.18, 3.83], [0.58, 0.72, 0.01], [2.57, 8.58, 9.25], [5.06, 8.69, 2.51], [1.53, 0.59, 1.14], [0.84, 0.38, 2.3], [6.33, 4.49, 6.79], [9.42, 0.61, 0.68], [5.88, 9.03, 1.48], [0.91, 7.57, 2.17], [5.12, 0.41, 9.91]], "H": [[1.27, 8.49, 6.09], [2.6, 0.52, 1.07], [0.21, 8.06, 1.51], [6.75, 7.11, 1.53], [0.59, 1.71, 9.7], [8.49, 7.2, 6.83], [7.48, 1.3, 1.99], [3.86, 1.84, 0.43], [9.2, 6.69, 5.34], [2.77, 9.16, 5.49], [1.0, 6.71, 6.58], [2.54, 9.99, 3.42], [4.59, 6.63, 1.18], [2.49, 6.02, 5.87], [5.53, 9.95, 9.15], [8.82, 0.26, 2.73], [7.87, 8.43, 1.17], [6.49, 1.47, 7.43], [2.2, 1.49, 9.14]], "N": [[0.85, 3.49, 5.59], [4.27, 8.25, 7.44], [6.07, 2.9, 4.03], [8.41, 4.25, 4.73], [6.92, 4.05, 9.62], [6.72, 0.09, 4.27], [8.57, 9.55, 6.21], [9.92, 8.62, 8.58], [6.32, 7.82, 5.68], [3.54, 3.06, 6.4], [8.59, 6.27, 9.31], [5.91, 6.47, 8.57], [9.37, 5.87, 2.41], [3.02, 3.16, 3.53], [1.21, 6.27, 9.83], [4.25, 4.17, 9.03], [8.42, 8.2, 3.79], [6.7, 5.91, 3.58], [1.57, 3.88, 8.36], [7.15, 8.52, 8.21], [9.0, 3.91, 7.63], [7.67, 3.86, 2.05], [4.97, 1.0, 2.16], [2.26, 3.96, 0.94], [3.88, 6.18, 0.61], [0.13, 3.24, 2.84], [8.72, 1.77, 4.9], [9.75, 4.02, 0.17], [4.19, 1.05, 4.52], [5.0, 3.6, 1.58], [6.01, 1.53, 6.51]], "Si": [[3.9, 4.46, 0.57], [5.54, 6.81, 4.54], [8.09, 4.74, 6.37], [7.08, 4.2, 3.61], [9.53, 0.38, 5.31], [0.45, 4.28, 7.13], [8.53, 4.51, 9.21], [7.19, 7.27, 9.39], [8.49, 9.52, 7.96], [5.15, 0.07, 3.57], [7.48, 8.9, 4.99], [5.78, 4.78, 8.54], [5.89, 7.75, 7.36], [2.57, 3.69, 5.14], [3.16, 3.26, 8.07], [9.71, 3.17, 4.49], [8.15, 6.74, 3.21], [6.57, 3.17, 0.91], [2.54, 7.23, 0.3], [1.76, 3.83, 2.61], [10.13, 6.9, 8.76], [4.61, 2.49, 3.05], [1.12, 9.65, 8.78], [4.31, 1.47, 6.15], [6.88, 1.65, 5.01], [1.17, 4.54, 9.92], [9.28, 4.18, 1.82]]}}, "density": {"method": "It's an input.", "g_per_cm3": 2.57}, "pressure": {"method": "The static pressure at that density, in r²SCAN+rVV10 by our DFT code.", "known_error": "It was within 1.5 GPa of VASP's in 19 films. It depends on the quench, and isn't a prediction of a deposited film's stress.", "gpa": 3.0}, "thermal_conductivity": {"method": "Calculated by the harmonic theory of Allen and Feldman, in r²SCAN+rVV10 without spin, by our plane-wave PAW DFT code. That relaxed the cell's atoms again at its volume, to 0.003 eV/Å, and found its force constants by perturbation theory, at 500 eV and the k-point (¼, ¼, ¼). They were interpolated to 4×4×4 wavevectors. The long-ranged forces of the Born charges are left out in this cell, where the filled and empty levels at that k-point, which may be a defect's, lie within 0.5 eV, and the levels there are smeared by 0.05 eV. A mode's diffusivity sums its couplings to the others by the heat flux, and we gave that sum's delta function a Gaussian's standard deviation of 2.1 meV, which is four spacings of the lower half of the modes. The modes have Bose–Einstein statistics, and the structure is frozen at every temperature. Anharmonicity, the long free paths of sound waves, any electrons' heat and a film's interfaces are left out.", "known_error": "It failed its check, and can read far too low. For 17 films of silicon nitride, silicon and carbon at room temperature, it gave a median 0.7 of the measured value, and 0.4 to 1.0 for eight in ten. It told them apart no better than one constant does. Hydrogenated silicon came out at a third of the measured value, and a bulk diamond-like carbon at under a tenth. Three carbon films read 0.8 to 1.5 at room temperature, and 0.4 to 0.9 at 100 K.", "cautions": ["Some of these results are doubtful; see the notes after them."], "at_300_k_w_per_m_k": 1.13, "along_x_y_and_z_at_300_k_w_per_m_k": [1.38, 0.799, 1.2], "by_temperature_w_per_m_k": {"100 K": 0.429, "150 K": 0.685, "200 K": 0.88, "250 K": 1.02, "300 K": 1.13, "400 K": 1.26, "500 K": 1.34, "600 K": 1.39}, "notes_on_the_results": {"cautions": ["In this cell, halving or doubling the Gaussian changes the value at 100 K by 15%."]}}, "run_times": ["r²SCAN+rVV10 relaxation, perturbation theory and Allen–Feldman sums in our DFT code (112 atoms): 559 s on 16 vCPUs (AMD EPYC)."]}